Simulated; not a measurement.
{"fragment": "Ir(cyclo[C(CH2CH2)CHCHCHCH])(cod)", "formula": "IrC15H20", "abbreviations": {"cod": "1,5-cyclooctadiene, C8H12"}, "face": "Ir(100)", "about": "Part of a network of reactions for the thermal atomic layer deposition of Ir on itself. The slab was cut from the crystal at rev-vdW-DF2's lattice (a = 3.859 Å), and is 7.7 Å thick, with its lowest 60% of atoms held. In rev-vdW-DF2 its surface energy is 22% above that of the lowest face that was tried, (111). In rev-vdW-DF2's tests of this slab with Cl, CO and an adatom, a finer k-mesh than the energies' moved an energy of adsorption by up to 0.009 eV (0.5%), a wider cell (where the site was the same) by 0.02 eV (0.9%), and more held layers by 0.06 eV (3.3%), where the percentages are of those energies' mean size. This face is as it was cut. A real clean Ir(100) takes on a denser, nearly hexagonal top layer, which many adsorbates undo, and which wasn't calculated.", "method": "Plane-wave PAW DFT. rev-vdW-DF2 made the structures and vibrations, from starts that learned potentials proposed, and r²SCAN+rVV10, optB88-vdW and RPBE are single points on those structures. optB88-vdW is close kin to rev-vdW-DF2, so their agreement shows little, and RPBE has no dispersion, so it binds large fragments too weakly. A star marks what is adsorbed. Each fragment is alone in its cell on a clean face, where a film that grows is crowded and rough. Energies are electronic, with no zero-point energy unless they say so. The slab is Ir125, with its lowest 75 atoms held, in a cell of 1.86 nm² by 27.5 Å, with a dipole correction. Its k-mesh is 2×2 shifted for structures and 3×3 shifted for energies, which are extrapolated from a Gaussian smearing of 0.2 eV. Each energy had a search for lower electronic states. rev-vdW-DF2's also tested for a magnet, and the other methods have spin only where it found one. Free molecules and solids were relaxed in rev-vdW-DF2 too, in cells and meshes of their own, and each method has one cutoff for them and the slab. Atoms count as bonded within 1.22 times the sum of their covalent radii plus 0.1 Å, and hollows of different stacking aren't told apart. Wavenumbers are with the slab held still, so by the reduced mass the stretch of a bond to one of its atoms is too low, by up to about half where that atom is much the lighter.", "search": "The learned potential PET-MAD relaxed 112 starts, which were made by docking it at random sites. It then tried 96 changes to the lowest. Another learned potential relaxed 144 more starts. DFT relaxed 4 of the proposed structures. Its state came from none of those searches' starts, but from a second search or a saddle's descent.", "known_errors": ["Against 9 binding energies of H, O and small molecules on Ru, Rh and Ir, derived from measurements, the mean absolute error was 0.33 eV (29% of the mean size) in rev-vdW-DF2, 0.49 (43%) in r²SCAN+rVV10, 0.33 (29%) in optB88-vdW and 0.29 (25%) in RPBE. In rev-vdW-DF2, all of them were too strong. RPBE's error is mostly that of NH₃ and two alkanes, which it binds too weakly or not at all. In rev-vdW-DF2, 7 differences between them of over 0.2 eV (0.61 on average) were 25% off, and 100% had the right sign. So rev-vdW-DF2 missed our pass mark (0.2 eV and 25%, with differences under 50% off and 85% right in sign). Trends between faces are barely tested. No measured case had a halogen, a precursor or a large ligand, or was on Mo or a compound.", "In all 26 whole reactions that were checked against tabulated enthalpies (of metal halides, carbonyls and RuO₄), all four methods put the way from the gaseous precursor to the film too far uphill, by a mean 1.6 to 1.9 eV a molecule (47% to 57% of the mean size). Their spread doesn't show this error, and how it's shared among the steps is unknown.", "A random 75 early fragments were searched again, about three times as hard and from another seed. In rev-vdW-DF2 that found a state over 0.1 eV lower (3% of a mean formation energy) in 6 of them, by at most 0.8 eV. The larger ones among them had had about 50 to 65 starts on PET-MAD, where later ones have 112."], "first_starts_that_became_something_else_on_PET-MAD": {"Ir(cyclo[C(CH2CH2)CCHCHCH])(cod)* + H*": 17, "Ir(cyclo[C(CH2CH2)CHCCHCH])(cod)* + H*": 7, "Ir(cyclo[C(CHCH2)CHCHCHCH])(cod)* + H*": 3, "Ir(cyclo[C(CH2CH)CHCHCHCH])(cod)* + H*": 3, "others": 17}, "formation_energy_eV": {"reaction": "Ir(solid) + 15 CH4(g) → Ir(cyclo[C(CH2CH2)CHCHCHCH])(cod)* + 20 H2(g)", "rev-vdW-DF2": 10.86, "r²SCAN+rVV10": 12.02, "optB88-vdW": 10.97, "RPBE": 16.42, "range": "5.56 eV, 44% of their mean size (1.16 eV without RPBE)", "signs": "agree"}, "in_rev-vdW-DF2": {"bonded": "Ir to 4 Ir; C to 1 Ir (×5)", "bonds_to_the_slab_Å": {"Ir1–Ir(s)": [2.7, 2.72, 2.74, 2.75], "C8–Ir(s)": [2.23], "C9–Ir(s)": [2.15], "C11–Ir(s)": [2.14], "C13–Ir(s)": [2.14], "C15–Ir(s)": [2.35]}, "own_bonds_Å": {"Ir1–C2": 2.19, "C2–C5": 1.53, "C5–C8": 1.51, "C8–C9": 1.49, "C9–C11": 1.5, "C11–C13": 1.5, "C8–C15": 1.45, "C13–C15": 1.47, "Ir1–C17": 2.2, "Ir1–C19": 2.27, "C17–C19": 1.42, "C19–C21": 1.5, "C21–C24": 1.54, "Ir1–C27": 2.23, "C24–C27": 1.52, "Ir1–C29": 2.17, "C27–C29": 1.43, "C29–C31": 1.51, "C17–C34": 1.53, "C31–C34": 1.54}, "bader_charge_e": 0.04, "bader_charges_e": {"Ir1": 0.31, "C2": -0.11, "C5": 0.06, "C8": -0.07, "C9": -0.1, "C11": -0.1, "C13": -0.1, "C15": -0.11, "C17": -0.07, "C19": -0.09, "C21": 0.04, "C24": 0.04, "C27": -0.11, "C29": -0.07, "C31": 0.06, "C34": 0.04}, "work_function_eV": {"clean": 5.81, "with_it": 4.48}, "d_band_centre_of_the_bonded_atoms_when_clean_eV": -2.03, "largest_move_of_a_slab_atom_Å": 0.11, "wavenumbers_cm-1": "52 62 69 77 94 107 136 148 169 183 189 223 241 257 275 283 297 298 366 373 410 421 441 470 485 501 555 562 612 626 665 678 705 745 778 791 806 807 830 838 840 848 863 866 868 895 906 925 951 954 964 980 989 998 1005 1018 1046 1082 1092 1115 1148 1156 1158 1167 1182 1186 1211 1219 1222 1226 1246 1265 1275 1277 1301 1305 1312 1329 1341 1347 1389 1401 1404 1411 1419 1438 1442 1456 2788 2840 2841 2899 2909 2913 2914 2919 2939 2949 2960 2973 2992 3001 3014 3018 3029 3039 3043 3097", "poses_and_their_eV_above_it_on_the_structures_mesh": [["Ir to 4 Ir; C to 1 Ir (×5)", 0.0], ["Ir to 4 Ir; C to 1 Ir (×5)", 0.3], ["Ir to 4 Ir; C to 1 Ir (×6)", 0.44], ["Ir to 4 Ir; C to 2 Ir; H to 1 Ir; C to 1 Ir (×4)", 0.45]], "structure_Å": "Ir1 0.00 0.00 1.98; C2 1.92 -0.38 2.95; H3 2.32 -1.28 2.45; H4 1.70 -0.69 3.97; C5 2.99 0.72 3.00; H6 3.38 0.75 4.04; H7 2.59 1.73 2.80; C8 4.20 0.48 2.13; C9 4.79 -0.89 2.02; H10 4.38 -1.68 2.66; C11 6.28 -0.75 2.01; H12 6.86 -1.41 2.67; C13 6.58 0.72 2.05; H14 7.43 1.09 2.64; C15 5.30 1.43 2.10; H16 5.21 2.45 2.48; C17 -0.52 -1.26 3.70; H18 0.11 -2.15 3.65; C19 -1.66 -1.27 2.87; H20 -1.83 -2.20 2.30; C21 -2.91 -0.48 3.17; H22 -3.42 -0.94 4.03; H23 -3.60 -0.60 2.30; C24 -2.66 1.02 3.41; H25 -2.70 1.26 4.49; H26 -3.48 1.59 2.94; C27 -1.35 1.54 2.85; H28 -1.47 2.43 2.20; C29 -0.11 1.50 3.55; H30 0.59 2.31 3.31; C31 0.01 0.93 4.94; H32 -0.53 1.58 5.65; H33 1.06 0.97 5.25; C34 -0.52 -0.52 5.04; H35 -1.55 -0.52 5.44; H36 0.08 -1.08 5.76; Ir(s) -1.37 -1.37 0.03; Ir(s) -1.37 1.38 0.04; Ir(s) 1.33 -1.35 0.06; Ir(s) 1.33 1.37 0.05; Ir(s) 4.06 1.39 0.10; Ir(s) 4.13 -1.36 0.03; Ir(s) 6.83 -1.34 0.02; Ir(s) 6.86 1.38 0.04"}, "notes_on_the_results": {"doubts": ["It has a ring that lies on the slab, and holds its Ir by only one carbon, so it's well on the way to splitting."]}, "run_times": ["a search for a fragment's poses with the learned potential PET-MAD (161 atoms): 2,848 s on 16 vCPUs (Intel Xeon).", "relaxations with a learned potential, and not DFT (161 atoms): 38 s on one shared H100.", "rev-vdW-DF2 relaxation of a slab, 5 runs (125 to 161 atoms): 186 to 1,128 s each on 16 vCPUs (AMD EPYC, Intel Xeon).", "a run of the DFT code that needed more memory, 2 runs (125 to 161 atoms): 365 to 440 s each on 16 vCPUs (Intel Xeon).", "rev-vdW-DF2 single point on a slab, with a search for lower electronic states, 2 runs (125 to 161 atoms): 447 to 1,316 s each on 32 vCPUs (AMD EPYC, Intel Xeon).", "r²SCAN+rVV10 single point on a slab, with a search for lower electronic states, 2 runs (125 to 161 atoms): 524 to 1,174 s each on 16 vCPUs (AMD EPYC, Intel Xeon).", "optB88-vdW single point on a slab, with a search for lower electronic states, 2 runs (125 to 161 atoms): 178 to 231 s each on 16 vCPUs (AMD EPYC).", "RPBE single point on a slab, with a search for lower electronic states, 2 runs (125 to 161 atoms): 165 to 367 s each on 16 vCPUs (AMD EPYC, Intel Xeon).", "rev-vdW-DF2 single point on a slab, with a search for lower electronic states (125 atoms): 92 s on 16 vCPUs (AMD EPYC).", "rev-vdW-DF2 force constants of an adsorbate by finite differences in the DFT code, 6 runs (161 atoms): 1,935 to 4,119 s each on 16 vCPUs (AMD EPYC, Intel Xeon)."]}